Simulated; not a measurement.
{"formula": "Si2As2O7", "space_group": "P-1", "property": "relaxed structure and formation energy", "method": {"name": "r²SCAN+rVV10", "program": "dft", "known_error": "On layered crystals in our tests, it missed measured formation enthalpies by 0.08 eV per atom and volumes by 1.9% on average. Its competing phases and elements may have used any of our builds. Put on one zero, their energies agreed within 0.13 meV per atom in nine of ten, but about one magnetic run in fifty ended in another state."}, "notes": ["The hull is built from a list of measured and predicted phases of these elements, in the same method. Most of those were relaxed by a learned potential and then loosely by DFT, which in a few left the potential's cell as it was.", "A label such as Si1 counts that element's sites, in the structure's order.", "Our list of phases has no other structure of this formula, so none was compared.", "The gap in r²SCAN+rVV10 is typically 20 to 30% too narrow, by our tests."], "caution": "Some of these results are doubtful; see the notes after them.", "structure": {"cell": {"a": 7.09, "b": 7.021, "c": 12.782, "alpha": 90.12, "beta": 98.9, "gamma": 92.16}, "sites": [["Si", "2i", -0.018, 0.2951, 0.1278], ["Si", "2i", 0.2431, 0.8419, 0.6168], ["Si", "2i", 0.3637, 0.7145, 0.4023], ["Si", "2i", 0.4082, 0.8251, 0.1886], ["As", "2i", -0.0056, 0.7515, 0.1119], ["As", "2i", 0.1945, 0.2832, 0.3657], ["As", "2i", 0.2402, 0.3091, 0.6655], ["As", "2i", 0.4401, 0.7531, 0.8479], ["O", "2i", -0.0473, 0.2868, 0.3903], ["O", "2i", 0.089, 0.4881, 0.8819], ["O", "2i", 0.0706, 0.2217, 0.0257], ["O", "2i", 0.2064, 0.8352, 0.8567], ["O", "2i", 0.1998, 0.0611, 0.64], ["O", "2i", 0.1532, 0.2647, 0.2254], ["O", "2i", 0.2135, 0.5377, 0.371], ["O", "2i", 0.2421, 0.7011, 0.1127], ["O", "2i", 0.3213, 0.8281, 0.5048], ["O", "2i", 0.3401, 0.8632, 0.3033], ["O", "2i", 0.4073, 0.7534, 0.7053], ["O", "2i", 0.4, 0.2988, 0.7883], ["O", "2i", 0.4158, 0.3552, 0.5804], ["O", "2i", 0.5545, -0.0204, 0.8716]], "relaxed_in": "r²SCAN+rVV10", "before_relaxation": {"source": "a calculated one from the Materials Project", "space_group": "P-1", "cell": {"a": 7.176, "b": 7.354, "c": 12.987, "alpha": 93.81, "beta": 96.51, "gamma": 93.56}, "sites": [["Si", "2i", 0.0225, 0.316, 0.1292], ["Si", "2i", 0.1874, 0.8657, 0.6141], ["Si", "2i", 0.3387, 0.7409, 0.4034], ["Si", "2i", 0.4194, 0.8132, 0.1923], ["As", "2i", 0.0028, 0.7457, 0.1187], ["As", "2i", 0.2472, 0.3052, 0.3563], ["As", "2i", 0.2591, 0.3171, 0.6559], ["As", "2i", 0.3859, 0.7789, 0.8363], ["O", "2i", 0.0215, 0.24, 0.3973], ["O", "2i", 0.0571, 0.4829, 0.8458], ["O", "2i", 0.0967, 0.2905, 0.0153], ["O", "2i", 0.1514, 0.8372, 0.862], ["O", "2i", 0.1745, 0.0799, 0.6534], ["O", "2i", 0.2015, 0.2814, 0.2148], ["O", "2i", 0.2098, 0.5489, 0.3758], ["O", "2i", 0.2531, 0.7164, 0.1045], ["O", "2i", 0.2632, 0.8557, 0.4997], ["O", "2i", 0.3243, 0.8641, 0.3008], ["O", "2i", 0.3364, 0.7629, 0.6938], ["O", "2i", 0.4187, 0.3311, 0.7772], ["O", "2i", 0.4373, 0.2955, 0.5663], ["O", "2i", 0.4868, 0.01, 0.8564]]}}, "values": {"formation_energy_eV_per_atom": -2.201, "energy_above_hull_meV_per_atom": 56, "cohesive_energy_eV_per_atom": 5.45, "band_gap_eV": 5.04, "gap_is_direct": true, "least_direct_gap_eV": 5.04, "density_g_per_cm3": 3.36, "volume_Å3_per_atom": 14.28, "magnetic_order": "none", "dimensions_of_bonding": 2, "is_polar": false, "nearest_neighbours_Å": {"Si–O": 1.61, "As–O": 1.76}, "neighbours": {"Si1, Si2, Si3 and Si4": "4 O at 1.61 to 1.64 Å [SiO₄ tetrahedron, angles 103 to 114°]", "As1, As2, As3 and As4": "3 O at 1.76 to 1.80 Å [AsO₃ trigonal pyramid]", "O1, O2, O3, O4, O5, O6, O7, O8, O11, O12, O13 and O14": "1 Si at 1.61 to 1.64 Å and 1 As at 1.76 to 1.80 Å (Si–O–As 120 to 160°)", "O9": "2 Si at 1.61 and 1.62 Å (153° apart)", "O10": "2 Si at 1.64 Å (125° apart)"}, "shortest_distances_of_other_pairs_Å": {"Si–Si": 2.9}, "lowest_mixture_of_other_formulas": [{"formula": "SiO2", "space_group": "P3_221", "share_of_atoms": 0.545, "formation_energy_eV_per_atom": -3.055, "structure_is_from": "the Materials Project"}, {"formula": "As2O3", "space_group": "P2_1/c", "share_of_atoms": 0.455, "formation_energy_eV_per_atom": -1.299, "structure_is_from": "the Materials Project"}], "energy_above_that_mixture_meV_per_atom": 56}, "notes_on_the_results": {"notes": ["DFT reaches this structure both by itself and after a learned potential has taken the relaxation's first steps. No distortion of lower symmetry was looked for, except any that an order of spins or orbitals brings, so the crystal may be unstable against one.", "The crystal's relaxation moved far from the starting structure.", "Through its 4 O, Si1 shares corners with 4 As. Through their 4 O, Si2 and Si4 each share corners with 1 Si (Si–O–Si 125 to 153°) and 3 As. Through its 4 O, Si3 shares corners with 2 Si (Si–O–Si 125 to 153°) and 2 As. Through its 3 O, each As shares corners with 3 Si.", "The strongest bonds, judged by their lengths, form layers, and the shortest contact between those is As–O at 2.97 Å.", "The formation energy is relative to diamond Si, grey As and O₂ molecules.", "No moments survive from a start with parallel spins.", "The band gap is direct, at the zone-boundary point k = (−0.5, 0.5, 0.5). Here k is in the reciprocal axes of the conventional cell."]}, "run_times": {"relaxation_and_ground_state": ["The learned potential PET-MAD, first guess at the structure, which DFT may not use (44 atoms): 34 s on 4 vCPUs (AMD EPYC).", "r²SCAN+rVV10 single point, 2 runs (44 atoms, spin-polarised): 35 s (18 k-points) and 47 s (16 k-points) on 16 vCPUs (Intel Xeon).", "r²SCAN+rVV10 relaxation, 4 runs (44 atoms): from 31 s (12 k-points, 8 steps) to 48 s (16 k-points, 11 steps) on 16 vCPUs (Intel Xeon), summing to 2.6 min.", "r²SCAN+rVV10 single point with band energies, 2 runs (44 atoms, 16 k-points): 25 s (bands at 23 k-points) and 71 s (bands at 94 k-points) on 16 vCPUs (Intel Xeon).", "Together these used 92 vCPU-minutes."]}}